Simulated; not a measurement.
{"material": "amorphous SiO₂/largely crystalline HfO₂ with an oxide layer of 75% Nb and 25% Lu", "family": "dipole layers between amorphous silica and largely crystalline hafnia", "design": {"dopant": "Lu", "codopant": "Nb", "share": 75}, "added_cations_1e14_per_cm2": {"Lu": 1.81, "Nb": 5.44}, "method": "Learned potentials made this structure. NEP89 quenched the two films, and PET-MAD relaxed them, and then, with every mass set to 25 u, melted the middle of the stack at 5000 K, held it at 3200 K for 4.5 ps, cooled it to 1400 K in 9 ps and then to 100 K, and relaxed it. r²SCAN at 500 eV (PAW, Γ point, dipole correction) then relaxed it for up to 12 steps, towards 0.12 eV/Å. Atoms tagged 0 stayed where the potentials put them, and those tagged 2 moved as one body. The undoped stacks' and crystalline oxides' values were calculated beforehand in the DFT code, with the same PAW files. A threshold shift is the vacuum step of a blank, which is the same stack with a layer of HfO₂, less this stack's.", "check_against_measurements": "This method missed its check: for six elements, differences between mean shifts were 0.32 V off, where 0.25 was allowed and predicting no change gives 0.44. That supports a large change's direction, and not its size. The other quantities are unchecked. No measured shift was compared for Lu. No measured shift was compared for Nb.", "limits": "There is no silicon channel, gate metal or fixed charge, and the layer was put at the interface by hand. The potentials have no explicit long-range electrostatics. PET-MAD's energies favour large dipoles more than r²SCAN's do, so it probably exaggerates differences between layers. The slab's free faces can set its gap. The melt's height is fixed by an assumed volume for each oxide, which the added thickness mostly repeats.", "note": "This is one small glass. Its step scatters from glass to glass by 0.6 to 1.2 V, depending on the layer, so only the mean of many is a prediction. A state's shares are as the DFT code divides it among the atoms, and another division would give other shares.", "zero_of_the_shifts": "The blank only adds HfO₂ to HfO₂, which should shift nothing, yet its vacuum step lies 0.26 ± 0.05 V from that of the stack with no layer, for an unknown cause. So the zero of these shifts is unsure by about that much, and those from the blank were mostly more negative than the measured ones. This layer's mean shift is negative from the blank and positive from the stack with no layer, so the calculation doesn't show which way it moves a threshold.", "threshold_shift_of_all_cells_V": {"mean": -0.07, "standard_error": 0.066, "cells": 128, "mean_from_the_stack_with_no_layer": 0.194}, "r2SCAN": {"vacuum_step_hafnia_less_silica_eV": -1.21, "slab_gap_eV": 3.239, "highest_filled_state_shares": {"O": 0.95, "Si": 0.0, "Hf": 0.04, "Nb": 0.0, "Lu": 0.0}, "lowest_empty_state_shares": {"O": 0.32, "Si": 0.0, "Hf": 0.03, "Nb": 0.64, "Lu": 0.0}, "threshold_shift_V": -0.185, "largest_force_left_eV_per_angstrom": 0.113, "dopants": {"Lu": {"effective_coordination_number": 5.42, "oxygen_bond_angstrom": 2.205, "share_of_its_oxygens_on_Si": 0.1, "share_of_its_oxygens_on_Hf": 0.6}, "Nb": {"effective_coordination_number": 4.78, "oxygen_bond_angstrom": 1.925, "share_of_its_oxygens_on_Si": 0.12, "share_of_its_oxygens_on_Hf": 0.62}}, "Si_O_Si_bridges": 46, "oxygens_on_one_Si": 4, "O_O_bonds": 0}, "structure_from_the_learned_potentials": {"cell_angstrom": [10.5, 10.5, 30.0], "elements": "O O Si O Si O O O O O Si Si O O O O O O O Si O O Si O O O O O Si O O O O Si O Si O Si O O Si O O O Si O O O Si O Si Si Si Si Si O O O O O O O O O Si Si Si Si O Si O Si O O O Hf O O O O O O O Hf Hf O O O O O Hf Hf O O O O O O Hf Hf O O Hf O Hf O O Hf Hf O Hf Hf O O Hf O Hf O O Hf O O O O O O Hf O Hf O O Hf O O O Hf O Hf Hf O O Hf Hf O O O O O Nb O Nb O O Nb Nb O Lu O O Nb Lu O O O O Nb O O O O", "tags": "11101100100001111100010011001010101110101001101101000000001100000111111121221212111222211121221111211111122112211222122221212222112211121122211211111111111111111111111111", "positions_angstrom": [[2.609, 3.306, 11.692], [10.283, 4.712, 9.761], [2.042, 0.547, 9.8], [2.556, 7.418, 8.921], [3.269, 1.928, 12.125], [2.063, 5.456, 18.959], [2.048, 0.667, 8.094], [3.734, 3.728, 6.16], [1.707, 9.498, 10.049], [0.396, 8.59, 7.876], [4.088, 7.032, 8.57], [5.14, 9.681, 7.041], [4.251, 5.845, 7.483], [4.776, 2.223, 12.707], [5.359, 10.266, 12.607], [7.889, 3.616, 12.567], [0.181, 7.345, 10.163], [1.038, 5.561, 11.887], [7.866, 5.01, 7.771], [4.957, 4.532, 6.845], [5.914, 10.472, 8.243], [8.292, 10.496, 9.422], [1.022, 4.642, 8.734], [4.654, 8.32, 7.78], [7.078, 1.554, 11.106], [6.418, 8.998, 10.45], [7.579, 8.41, 8.072], [7.849, 2.363, 8.51], [10.346, 1.97, 11.704], [9.134, 9.117, 5.999], [0.306, 3.004, 12.809], [1.551, 3.405, 7.822], [7.177, 4.29, 10.123], [1.189, 8.236, 9.224], [7.223, 8.516, 12.95], [10.318, 5.928, 10.873], [4.817, 7.847, 12.135], [7.139, 3.821, 8.59], [3.662, 5.576, 11.932], [9.204, 5.132, 5.628], [2.38, 4.84, 11.33], [6.347, 9.361, 5.966], [3.873, 10.435, 6.368], [2.314, 4.922, 9.698], [5.986, 8.937, 11.993], [7.524, 7.031, 5.885], [6.304, 5.722, 12.027], [0.931, 1.246, 10.757], [2.306, 0.413, 6.51], [3.341, 1.002, 10.735], [7.704, 5.474, 6.223], [7.001, 9.549, 9.066], [0.225, 5.644, 6.016], [2.143, 3.384, 6.28], [7.676, 8.526, 6.446], [5.615, 3.677, 8.061], [6.231, 4.824, 5.816], [2.024, 1.841, 5.777], [4.95, 6.58, 9.855], [9.373, 2.406, 10.462], [0.423, 7.21, 5.56], [0.58, 5.734, 7.609], [1.295, 9.807, 5.844], [1.266, 4.502, 5.451], [0.193, 8.676, 6.284], [4.944, 6.389, 11.467], [7.588, 4.859, 11.563], [8.156, 1.542, 9.854], [8.86, 5.879, 11.56], [7.83, 1.992, 12.497], [4.844, 0.726, 14.993], [5.508, 1.045, 13.543], [9.121, 6.939, 22.714], [4.243, 8.946, 16.953], [7.371, 9.692, 24.488], [5.624, 8.403, 24.108], [3.863, 0.363, 20.763], [2.125, 4.419, 22.524], [7.468, 8.318, 20.668], [3.875, 2.009, 24.547], [9.212, 5.572, 18.869], [2.134, 8.008, 18.966], [7.349, 6.477, 17.12], [9.127, 3.16, 24.112], [0.373, 0.575, 23.014], [5.629, 4.411, 22.528], [0.377, 2.009, 24.541], [5.732, 10.435, 18.801], [0.369, 8.305, 20.737], [5.578, 5.243, 18.766], [9.122, 8.404, 24.107], [9.249, 9.598, 20.39], [3.868, 9.693, 24.482], [7.372, 7.251, 24.535], [0.216, 3.03, 19.93], [9.276, 0.668, 18.938], [1.994, 0.446, 18.899], [3.865, 8.321, 20.689], [7.373, 5.82, 23.008], [7.324, 1.459, 19.175], [7.432, 3.0, 20.599], [6.741, 9.285, 15.806], [5.671, 9.244, 20.469], [3.674, 5.963, 17.022], [2.056, 9.505, 20.407], [3.87, 7.253, 24.534], [3.873, 4.448, 24.48], [2.007, 4.083, 20.397], [0.458, 1.814, 18.146], [0.368, 9.694, 24.479], [3.871, 5.822, 23.008], [7.504, 6.883, 19.199], [7.353, 5.549, 20.794], [7.377, 2.007, 24.549], [3.874, 0.575, 23.02], [0.375, 4.45, 24.476], [3.81, 6.836, 19.209], [5.627, 9.662, 22.53], [2.124, 6.942, 22.71], [5.627, 3.157, 24.115], [2.126, 1.689, 22.726], [2.409, 2.841, 18.695], [5.623, 6.935, 22.718], [3.764, 3.003, 20.722], [2.12, 9.665, 22.524], [9.125, 4.414, 22.525], [2.126, 3.161, 24.11], [5.626, 1.686, 22.733], [5.639, 5.463, 16.665], [5.482, 2.48, 19.085], [9.124, 1.69, 22.728], [7.374, 0.572, 23.021], [0.351, 5.482, 20.886], [9.189, 8.109, 18.855], [7.363, 0.293, 20.841], [2.122, 8.405, 24.104], [0.682, 6.622, 17.214], [5.595, 4.084, 20.416], [0.372, 5.824, 23.002], [7.378, 4.448, 24.483], [9.117, 9.665, 22.528], [9.081, 4.191, 20.351], [0.391, 6.904, 19.281], [0.373, 7.254, 24.53], [2.598, 1.428, 13.577], [5.882, 6.52, 14.925], [9.618, 1.805, 16.3], [3.897, 5.554, 20.818], [3.723, 1.605, 19.237], [6.244, 3.706, 16.152], [7.17, 7.822, 14.719], [0.398, 0.257, 20.972], [0.969, 5.229, 15.148], [7.948, 2.742, 16.483], [3.102, 1.773, 15.495], [8.85, 4.105, 15.366], [0.223, 3.179, 14.9], [4.059, 1.279, 17.211], [7.03, 1.177, 17.066], [5.379, 10.241, 16.826], [9.344, 5.896, 16.41], [8.328, 3.176, 18.248], [5.645, 7.751, 18.999], [7.024, 1.517, 13.836], [9.213, 1.122, 12.585], [1.866, 5.166, 16.76], [0.638, 3.742, 17.2], [2.994, 3.568, 15.645], [1.528, 1.34, 16.265], [8.876, 7.291, 14.937]]}, "structure_after_r2SCAN": {"cell_angstrom": [10.5, 10.5, 30.0], "elements": "O O Si O Si O O O O O Si Si O O O O O O O Si O O Si O O O O O Si O O O O Si O Si O Si O O Si O O O Si O O O Si O Si Si Si Si Si O O O O O O O O O Si Si Si Si O Si O Si O O O Hf O O O O O O O Hf Hf O O O O O Hf Hf O O O O O O Hf Hf O O Hf O Hf O O Hf Hf O Hf Hf O O Hf O Hf O O Hf O O O O O O Hf O Hf O O Hf O O O Hf O Hf Hf O O Hf Hf O O O O O Nb O Nb O O Nb Nb O Lu O O Nb Lu O O O O Nb O O O O", "tags": "11101100100001111100010011001010101110101001101101000000001100000111111121221212111222211121221111211111122112211222122221212222112211121122211211111111111111111111111111", "positions_angstrom": [[2.654, 3.31, 11.549], [10.287, 4.694, 9.764], [2.052, 0.533, 9.769], [2.556, 7.418, 8.921], [3.27, 1.92, 11.989], [1.746, 5.251, 18.657], [2.048, 0.667, 8.094], [3.734, 3.728, 6.16], [1.706, 9.494, 10.05], [0.396, 8.59, 7.876], [4.088, 7.032, 8.57], [5.14, 9.681, 7.041], [4.251, 5.845, 7.483], [4.735, 2.253, 12.667], [5.385, 10.344, 12.4], [7.827, 3.67, 12.532], [0.165, 7.348, 10.137], [1.054, 5.606, 11.858], [7.866, 5.01, 7.771], [4.957, 4.532, 6.845], [5.914, 10.472, 8.243], [8.296, 10.489, 9.416], [1.022, 4.642, 8.734], [4.654, 8.32, 7.78], [7.128, 1.549, 11.119], [6.46, 8.931, 10.431], [7.579, 8.41, 8.072], [7.849, 2.363, 8.51], [10.388, 2.029, 11.647], [9.134, 9.117, 5.999], [0.392, 3.135, 12.637], [1.551, 3.405, 7.822], [7.156, 4.304, 10.114], [1.189, 8.236, 9.224], [7.083, 8.489, 13.008], [10.319, 5.934, 10.856], [4.726, 7.898, 12.065], [7.139, 3.821, 8.59], [3.653, 5.579, 11.943], [9.204, 5.132, 5.628], [2.379, 4.858, 11.302], [6.347, 9.361, 5.966], [3.873, 10.435, 6.368], [2.313, 4.968, 9.671], [5.951, 8.93, 11.953], [7.524, 7.031, 5.885], [6.3, 5.8, 12.001], [0.964, 1.229, 10.757], [2.306, 0.413, 6.51], [3.388, 1.012, 10.603], [7.704, 5.474, 6.223], [7.001, 9.549, 9.066], [0.225, 5.644, 6.016], [2.143, 3.384, 6.28], [7.676, 8.526, 6.446], [5.615, 3.677, 8.061], [6.231, 4.824, 5.816], [2.024, 1.841, 5.777], [4.942, 6.56, 9.846], [9.398, 2.371, 10.414], [0.423, 7.21, 5.56], [0.58, 5.734, 7.609], [1.295, 9.807, 5.844], [1.266, 4.502, 5.451], [0.193, 8.676, 6.284], [4.907, 6.418, 11.458], [7.565, 4.918, 11.531], [8.163, 1.53, 9.84], [8.854, 5.9, 11.521], [7.817, 2.058, 12.508], [4.708, 0.584, 14.807], [5.453, 1.034, 13.444], [8.781, 6.715, 22.401], [3.818, 8.815, 16.544], [7.032, 9.468, 24.175], [5.284, 8.179, 23.795], [3.516, 0.156, 20.481], [1.786, 4.195, 22.212], [7.111, 8.086, 20.346], [3.536, 1.785, 24.234], [8.865, 5.376, 18.538], [1.796, 7.808, 18.671], [7.034, 6.308, 16.749], [8.788, 2.937, 23.8], [0.033, 0.351, 22.701], [5.29, 4.187, 22.215], [0.037, 1.785, 24.228], [5.313, 10.295, 18.556], [0.028, 8.1, 20.429], [5.357, 5.088, 18.456], [8.782, 8.18, 23.794], [8.902, 9.385, 20.078], [3.529, 9.47, 24.169], [7.033, 7.028, 24.222], [-0.127, 2.828, 19.625], [8.922, 0.468, 18.686], [1.677, 0.234, 18.591], [3.532, 8.11, 20.385], [7.033, 5.596, 22.695], [6.981, 1.271, 18.903], [7.106, 2.793, 20.325], [6.526, 8.996, 15.814], [5.332, 9.033, 20.167], [3.377, 5.817, 16.776], [1.713, 9.304, 20.096], [3.531, 7.03, 24.221], [3.534, 4.225, 24.167], [1.667, 3.872, 20.083], [0.142, 1.598, 17.872], [0.029, 9.471, 24.166], [3.532, 5.598, 22.695], [7.141, 6.679, 18.872], [7.028, 5.346, 20.485], [7.038, 1.783, 24.236], [3.534, 0.351, 22.707], [0.035, 4.226, 24.163], [3.474, 6.654, 18.9], [5.287, 9.438, 22.217], [1.784, 6.718, 22.397], [5.288, 2.934, 23.802], [1.786, 1.466, 22.413], [2.076, 2.628, 18.421], [5.283, 6.712, 22.405], [3.437, 2.798, 20.429], [1.781, 9.441, 22.211], [8.786, 4.19, 22.212], [1.786, 2.937, 23.797], [5.287, 1.462, 22.42], [5.317, 5.258, 16.348], [5.16, 2.332, 18.788], [8.784, 1.466, 22.416], [7.035, 0.349, 22.708], [0.008, 5.271, 20.564], [8.848, 7.907, 18.552], [7.001, 0.065, 20.539], [1.782, 8.182, 23.791], [0.369, 6.437, 16.923], [5.279, 3.907, 20.106], [0.033, 5.6, 22.69], [7.038, 4.224, 24.17], [8.778, 9.441, 22.215], [8.737, 3.987, 20.03], [0.048, 6.711, 18.973], [0.034, 7.03, 24.217], [2.526, 1.313, 13.334], [5.551, 6.341, 14.639], [9.337, 1.544, 16.16], [3.593, 5.346, 20.49], [3.419, 1.407, 18.967], [5.967, 3.506, 15.883], [6.951, 7.559, 14.669], [0.064, 0.048, 20.655], [0.683, 5.001, 14.884], [7.631, 2.476, 16.2], [2.91, 1.644, 15.268], [8.594, 3.793, 15.112], [-0.018, 2.894, 14.7], [3.752, 1.098, 16.964], [6.712, 0.95, 16.824], [5.072, 9.993, 16.587], [9.071, 5.565, 16.182], [7.981, 2.992, 17.966], [5.296, 7.606, 18.625], [6.965, 1.533, 13.816], [9.264, 1.309, 12.697], [1.58, 4.989, 16.476], [0.339, 3.554, 16.927], [2.81, 3.441, 15.464], [1.271, 1.229, 15.91], [8.638, 6.942, 14.689]]}, "run_times": ["melt and quench of 2 cells with the learned potential PET-MAD, 64 runs (170 atoms): 2,197 to 5,024 s each on 4 vCPUs (AMD EPYC, Intel Xeon).", "r²SCAN relaxation, 128 runs (170 atoms): 110 to 1,292 s each on 16 vCPUs (AMD EPYC, Intel Xeon).", "HSE06 single point, 4 runs (170 atoms): 473 to 808 s each on 16 vCPUs (AMD EPYC, Intel Xeon)."]}